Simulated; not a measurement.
{"formula": "Sr3CaNi", "space_group": "Pm-3m", "property": "Bader charges", "method": {"name": "r²SCAN, with Bader's analysis of the density", "program": "our DFT code", "known_error": "In our tests on over 100 crystals, our DFT code's and VASP's mean charges of an element differed by 0.01 e in the median, and by about 0.3 e at most, in perchlorates, where our DFT code's match a calculation with all the electrons."}, "notes": ["A Bader charge is not an oxidation state: in a salt it's usually smaller, and in an alloy it also counts how the atoms share the space.", "Our own script averages the atoms' charges, and gives any maximum of the density on a bond between two like atoms of a non-metal or metalloid to those atoms.", "Electrons between the atoms, as in an electride, count as an atom's unless the density has a maximum there."], "values": {"mean_charges_e": {"Sr": 1.03, "Ca": -0.86, "Ni": -2.23}, "mean_basin_volumes_Å3": {"Sr": 29.2, "Ca": 72.0, "Ni": 49.3}}, "structure": {"cell": {"a": 5.933}, "sites": [["Sr", "3c", 0, 0.5, 0.5], ["Ca", "1a", 0, 0, 0], ["Ni", "1b", 0.5, 0.5, 0.5]], "relaxed_in": "r²SCAN", "starting_structure": "a calculated one from the Alexandria database"}, "ground_state": {"method": "r²SCAN", "program": "our DFT code", "energy_above_hull_meV_per_atom": 100, "magnetic_order": "none"}, "run_times": {"this_property": ["Our DFT code, r²SCAN single point with Bader charges (5 atoms, 500 k-points): 19 s on 4 vCPUs (Intel Xeon)."]}}